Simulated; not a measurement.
{"material": "amorphous SiO₂/largely crystalline HfO₂ with an oxide layer of 50% Nb and 50% Zr", "family": "dipole layers between amorphous silica and largely crystalline hafnia", "design": {"dopant": "Nb", "codopant": "Zr", "share": 50}, "added_cations_1e14_per_cm2": {"Nb": 3.63, "Zr": 3.63}, "method": "Learned potentials made this structure. NEP89 quenched the two films, and PET-MAD relaxed them, and then, with every mass set to 25 u, melted the middle of the stack at 5000 K, held it at 3200 K for 4.5 ps, cooled it to 1400 K in 9 ps and then to 100 K, and relaxed it. r²SCAN at 500 eV (PAW, Γ point, dipole correction) then relaxed it for up to 12 steps, towards 0.12 eV/Å. Atoms tagged 0 stayed where the potentials put them, and those tagged 2 moved as one body. The undoped stacks' and crystalline oxides' values were calculated beforehand in the DFT code, with the same PAW files. A threshold shift is the vacuum step of a blank, which is the same stack with a layer of HfO₂, less this stack's.", "check_against_measurements": "This method missed its check: for six elements, differences between mean shifts were 0.32 V off, where 0.25 was allowed and predicting no change gives 0.44. That supports a large change's direction, and not its size. The other quantities are unchecked. No measured shift was compared for Nb. No measured shift was compared for Zr.", "limits": "There is no silicon channel, gate metal or fixed charge, and the layer was put at the interface by hand. The potentials have no explicit long-range electrostatics. PET-MAD's energies favour large dipoles more than r²SCAN's do, so it probably exaggerates differences between layers. The slab's free faces can set its gap. The melt's height is fixed by an assumed volume for each oxide, which the added thickness mostly repeats.", "note": "This is one small glass. Its step scatters from glass to glass by 0.6 to 1.2 V, depending on the layer, so only the mean of many is a prediction. A state's shares are as the DFT code divides it among the atoms, and another division would give other shares.", "zero_of_the_shifts": "The blank only adds HfO₂ to HfO₂, which should shift nothing, yet its vacuum step lies 0.26 ± 0.05 V from that of the stack with no layer, for an unknown cause. So the zero of these shifts is unsure by about that much, and those from the blank were mostly more negative than the measured ones. This layer's mean shift is negative from the blank and positive from the stack with no layer, so the calculation doesn't show which way it moves a threshold.", "threshold_shift_of_all_cells_V": {"mean": -0.132, "standard_error": 0.067, "cells": 126, "mean_from_the_stack_with_no_layer": 0.133}, "r2SCAN": {"vacuum_step_hafnia_less_silica_eV": -1.256, "slab_gap_eV": 3.738, "highest_filled_state_shares": {"Si": 0.0, "O": 0.94, "Hf": 0.06, "Zr": 0.0, "Nb": 0.0}, "lowest_empty_state_shares": {"Si": 0.0, "O": 0.3, "Hf": 0.05, "Zr": 0.07, "Nb": 0.58}, "threshold_shift_V": -0.345, "largest_force_left_eV_per_angstrom": 0.102, "dopants": {"Nb": {"effective_coordination_number": 4.62, "oxygen_bond_angstrom": 1.911, "share_of_its_oxygens_on_Si": 0.0, "share_of_its_oxygens_on_Hf": 0.84}, "Zr": {"effective_coordination_number": 4.67, "oxygen_bond_angstrom": 2.033, "share_of_its_oxygens_on_Si": 0.28, "share_of_its_oxygens_on_Hf": 0.61}}, "Si_O_Si_bridges": 45, "oxygens_on_one_Si": 6, "O_O_bonds": 0}, "structure_from_the_learned_potentials": {"cell_angstrom": [10.5, 10.5, 29.0], "elements": "Si Si Si Si O Si O O O O O O O O Si O Si O O O O Si Si O Si O Si Si O Si O Si O O Si O O Si Si O Si O O O Si O Si O O O O O O O O Si O O O Si O O O O O O Si O O O Si O O O O Hf Hf Hf O O Hf O Hf O Hf O O Hf O O Hf Hf O O Hf Hf O O Hf Hf O O O O Hf O O Hf O Hf O O Hf O O O O O O O Hf O O O O Hf Hf O O O O O Hf Hf O O O O O O O O Hf Hf O Zr O Zr O O Nb O O O O Nb O Zr O O Nb O O Nb O O Zr O O O", "tags": "10110101010010101001100110010000001010010001110011011111001011010101111012222222211112211112212111111122111221212121221211121121221112221212222211111111111111111111111111", "positions_angstrom": [[5.055, 10.048, 11.446], [0.029, 0.477, 6.045], [3.528, 2.025, 11.568], [1.266, 1.184, 9.665], [0.359, 4.674, 5.406], [9.316, 2.648, 10.83], [9.82, 3.483, 7.428], [8.791, 1.253, 11.5], [0.684, 6.24, 7.616], [6.541, 10.497, 11.136], [0.181, 1.954, 5.394], [3.672, 9.9, 7.697], [9.71, 7.692, 9.919], [10.15, 7.222, 5.417], [4.331, 4.087, 9.308], [7.643, 7.976, 5.495], [10.235, 6.393, 8.996], [6.54, 6.491, 7.293], [8.519, 3.264, 5.125], [4.086, 9.933, 10.169], [0.538, 8.424, 12.266], [5.299, 6.483, 8.305], [2.772, 0.63, 7.096], [3.174, 2.864, 12.89], [8.123, 10.344, 11.022], [7.267, 3.893, 7.347], [9.726, 9.904, 8.566], [2.416, 6.422, 10.22], [4.418, 3.445, 7.796], [9.18, 8.419, 5.922], [9.658, 9.838, 5.246], [4.358, 3.107, 6.226], [4.987, 6.878, 5.214], [2.139, 1.494, 8.324], [8.956, 4.936, 12.978], [1.559, 10.446, 6.254], [5.066, 8.604, 12.157], [0.732, 6.16, 5.986], [6.57, 6.749, 5.705], [5.183, 7.971, 8.922], [3.713, 6.039, 5.877], [9.44, 8.628, 7.541], [3.912, 6.239, 7.481], [4.333, 2.877, 10.415], [3.834, 8.883, 8.976], [3.003, 6.857, 11.696], [8.556, 4.02, 8.302], [9.779, 0.637, 7.49], [4.423, 0.811, 12.272], [9.284, 6.415, 12.306], [2.232, 6.563, 5.484], [0.17, 2.316, 9.996], [5.512, 5.24, 9.343], [8.603, 9.034, 11.848], [8.306, 3.2, 9.671], [9.677, 7.818, 11.588], [7.074, 5.351, 5.054], [8.817, 5.601, 8.625], [9.536, 3.777, 11.958], [9.993, 3.36, 5.817], [0.853, 5.968, 10.142], [2.242, 1.251, 10.954], [3.708, 4.437, 5.529], [0.579, 10.192, 9.467], [3.584, 1.677, 6.137], [9.584, 4.71, 14.468], [7.146, 3.866, 5.723], [3.067, 5.02, 9.719], [2.647, 7.801, 9.323], [8.419, 10.133, 9.454], [4.068, 7.477, 12.773], [5.812, 2.971, 5.492], [0.711, 9.969, 20.246], [0.708, 6.554, 23.893], [7.711, 6.554, 23.886], [4.211, 10.435, 22.415], [5.96, 2.599, 23.516], [7.71, 10.437, 22.417], [5.96, 4.07, 22.123], [9.462, 6.598, 21.93], [9.459, 2.599, 23.522], [2.086, 0.992, 18.513], [3.805, 2.212, 14.673], [7.667, 5.219, 20.328], [2.442, 9.483, 19.233], [5.961, 6.598, 21.93], [9.461, 4.07, 22.132], [5.938, 4.192, 19.481], [2.999, 6.225, 17.593], [4.444, 5.418, 20.308], [4.137, 9.418, 15.668], [7.711, 5.185, 22.413], [7.706, 3.747, 23.943], [0.704, 5.506, 20.321], [0.711, 5.187, 22.418], [7.2, 7.413, 16.91], [4.673, 2.644, 19.922], [9.56, 6.36, 17.504], [1.363, 0.84, 16.559], [2.625, 2.229, 19.954], [1.175, 4.909, 16.532], [5.796, 2.855, 14.714], [2.457, 1.35, 21.933], [2.459, 9.323, 22.132], [9.371, 6.049, 19.617], [9.455, 1.233, 18.689], [0.672, 2.654, 20.385], [0.708, 10.437, 22.418], [5.962, 1.347, 21.933], [5.664, 7.638, 19.993], [2.456, 6.601, 21.935], [5.023, 4.153, 17.666], [4.21, 5.186, 22.414], [6.325, 6.517, 18.521], [4.212, 6.552, 23.888], [7.873, 0.536, 15.369], [9.459, 9.321, 22.127], [4.211, 3.744, 23.941], [3.911, 0.194, 20.252], [5.961, 9.319, 22.126], [5.97, 0.867, 19.726], [7.806, 0.054, 20.35], [3.684, 7.9, 19.847], [0.71, 1.304, 23.893], [4.896, 6.338, 13.476], [9.359, 9.686, 19.316], [2.46, 2.599, 23.518], [9.484, 4.044, 18.654], [7.709, 8.996, 23.943], [0.707, 8.997, 23.944], [6.959, 5.794, 15.829], [0.083, 9.766, 17.398], [2.548, 6.104, 19.682], [2.459, 7.849, 23.52], [4.211, 8.994, 23.942], [0.71, 3.747, 23.946], [5.883, 9.356, 19.233], [7.71, 1.304, 23.892], [1.308, 7.644, 18.872], [4.209, 1.302, 23.887], [2.46, 4.072, 22.129], [9.46, 1.35, 21.936], [5.96, 7.848, 23.516], [9.459, 7.848, 23.516], [0.073, 10.388, 14.907], [9.766, 4.067, 16.376], [5.022, 0.647, 15.392], [5.937, 4.962, 14.44], [2.795, 2.447, 16.421], [7.86, 3.163, 16.503], [9.376, 2.578, 19.841], [3.323, 8.424, 13.942], [5.64, 8.32, 16.174], [2.571, 4.022, 18.906], [8.688, 7.874, 19.704], [9.085, 9.714, 16.008], [8.11, 9.3, 17.611], [0.993, 6.879, 16.973], [7.353, 4.757, 13.08], [2.894, 9.441, 17.2], [3.259, 4.366, 17.022], [3.894, 4.354, 15.21], [7.3, 2.665, 19.852], [6.716, 1.799, 16.108], [0.087, 2.292, 16.302], [8.572, 8.125, 15.364], [1.316, 9.161, 13.915], [6.094, 1.301, 17.768], [2.537, 0.348, 14.824], [1.023, 7.808, 15.248]]}, "structure_after_r2SCAN": {"cell_angstrom": [10.5, 10.5, 29.0], "elements": "Si Si Si Si O Si O O O O O O O O Si O Si O O O O Si Si O Si O Si Si O Si O Si O O Si O O Si Si O Si O O O Si O Si O O O O O O O O Si O O O Si O O O O O O Si O O O Si O O O O Hf Hf Hf O O Hf O Hf O Hf O O Hf O O Hf Hf O O Hf Hf O O Hf Hf O O O O Hf O O Hf O Hf O O Hf O O O O O O O Hf O O O O Hf Hf O O O O O Hf Hf O O O O O O O O Hf Hf O Zr O Zr O O Nb O O O O Nb O Zr O O Nb O O Nb O O Zr O O O", "tags": "10110101010010101001100110010000001010010001110011011111001011010101111012222222211112211112212111111122111221212121221211121121221112221212222211111111111111111111111111", "positions_angstrom": [[5.002, 10.064, 11.437], [0.029, 0.477, 6.045], [3.464, 2.029, 11.484], [1.234, 1.162, 9.632], [0.359, 4.674, 5.406], [9.276, 2.629, 10.8], [9.82, 3.483, 7.428], [8.731, 1.255, 11.493], [0.684, 6.24, 7.616], [6.466, 10.532, 11.05], [0.181, 1.954, 5.394], [3.672, 9.9, 7.697], [9.642, 7.72, 9.821], [10.15, 7.222, 5.417], [4.302, 4.098, 9.288], [7.643, 7.976, 5.495], [10.216, 6.408, 8.967], [6.54, 6.491, 7.293], [8.519, 3.264, 5.125], [4.004, 9.885, 10.189], [0.455, 8.393, 12.059], [5.299, 6.483, 8.305], [2.772, 0.63, 7.096], [2.994, 2.891, 12.742], [8.05, 10.37, 10.977], [7.267, 3.893, 7.347], [9.726, 9.904, 8.566], [2.377, 6.425, 10.148], [4.418, 3.445, 7.796], [9.18, 8.419, 5.922], [9.658, 9.838, 5.246], [4.358, 3.107, 6.226], [4.987, 6.878, 5.214], [2.139, 1.494, 8.324], [8.818, 4.948, 12.825], [1.559, 10.446, 6.254], [5.056, 8.639, 12.178], [0.732, 6.16, 5.986], [6.57, 6.749, 5.705], [5.162, 7.968, 8.928], [3.713, 6.039, 5.877], [9.44, 8.628, 7.541], [3.912, 6.239, 7.481], [4.307, 2.87, 10.367], [3.802, 8.869, 8.961], [3.002, 6.888, 11.583], [8.556, 4.02, 8.302], [9.779, 0.637, 7.49], [4.37, 0.851, 12.237], [9.127, 6.42, 12.15], [2.232, 6.563, 5.484], [0.128, 2.273, 9.972], [5.482, 5.249, 9.357], [8.498, 9.038, 11.78], [8.273, 3.174, 9.64], [9.556, 7.819, 11.475], [7.074, 5.351, 5.054], [8.817, 5.601, 8.625], [9.507, 3.792, 11.876], [9.993, 3.36, 5.817], [0.809, 5.998, 10.127], [2.21, 1.194, 10.907], [3.708, 4.437, 5.529], [0.582, 10.159, 9.449], [3.584, 1.677, 6.137], [9.413, 4.778, 14.316], [7.146, 3.866, 5.723], [3.009, 5.005, 9.662], [2.6, 7.79, 9.229], [8.406, 10.18, 9.421], [4.028, 7.479, 12.696], [5.812, 2.971, 5.492], [0.388, 9.873, 19.957], [0.387, 6.418, 23.583], [7.391, 6.418, 23.576], [3.89, 10.299, 22.106], [5.639, 2.463, 23.206], [7.39, 10.301, 22.107], [5.64, 3.934, 21.813], [9.142, 6.462, 21.62], [9.139, 2.463, 23.213], [1.785, 0.901, 18.243], [3.6, 2.148, 14.482], [7.353, 5.125, 20.034], [2.148, 9.377, 18.969], [5.641, 6.462, 21.62], [9.14, 3.934, 21.822], [5.625, 4.072, 19.222], [2.743, 6.174, 17.336], [4.13, 5.297, 20.021], [3.955, 9.362, 15.516], [7.39, 5.049, 22.103], [7.386, 3.611, 23.633], [0.395, 5.4, 20.021], [0.39, 5.051, 22.109], [6.994, 7.355, 16.714], [4.371, 2.515, 19.62], [9.317, 6.248, 17.232], [1.08, 0.828, 16.301], [2.309, 2.152, 19.661], [0.946, 4.861, 16.276], [5.588, 2.764, 14.459], [2.136, 1.214, 21.624], [2.139, 9.187, 21.822], [9.067, 5.936, 19.338], [9.142, 1.139, 18.394], [0.357, 2.569, 20.118], [0.388, 10.301, 22.109], [5.642, 1.211, 21.623], [5.36, 7.553, 19.702], [2.136, 6.465, 21.625], [4.751, 4.063, 17.413], [3.89, 5.05, 22.104], [6.014, 6.436, 18.239], [3.891, 6.416, 23.579], [7.675, 0.447, 15.03], [9.139, 9.185, 21.817], [3.89, 3.608, 23.632], [3.618, 0.066, 19.962], [5.64, 9.183, 21.816], [5.663, 0.742, 19.424], [7.502, -0.074, 20.045], [3.384, 7.794, 19.597], [0.389, 1.168, 23.584], [4.83, 6.31, 13.371], [9.061, 9.591, 18.997], [2.14, 2.463, 23.209], [9.148, 3.944, 18.41], [7.388, 8.86, 23.634], [0.386, 8.861, 23.634], [6.833, 5.72, 15.644], [-0.161, 9.685, 17.114], [2.248, 6.004, 19.407], [2.138, 7.713, 23.21], [3.89, 8.858, 23.633], [0.39, 3.611, 23.636], [5.573, 9.247, 18.88], [7.39, 1.168, 23.583], [1.006, 7.561, 18.617], [3.889, 1.166, 23.578], [2.14, 3.936, 21.82], [9.139, 1.214, 21.626], [5.64, 7.712, 23.206], [9.139, 7.712, 23.206], [-0.123, 10.352, 14.632], [9.495, 4.069, 16.185], [4.815, 0.595, 15.225], [5.824, 4.863, 14.265], [2.534, 2.409, 16.184], [7.63, 3.111, 16.135], [9.052, 2.448, 19.586], [3.191, 8.379, 13.816], [5.454, 8.239, 15.917], [2.28, 3.941, 18.635], [8.341, 7.765, 19.314], [8.881, 9.612, 15.68], [7.861, 9.282, 17.276], [0.756, 6.834, 16.702], [7.22, 4.701, 12.871], [2.666, 9.313, 16.99], [2.991, 4.316, 16.741], [3.702, 4.31, 14.984], [7.008, 2.562, 19.625], [6.529, 1.691, 15.82], [-0.177, 2.275, 16.101], [8.37, 8.012, 15.083], [1.196, 9.157, 13.7], [5.942, 1.247, 17.511], [2.349, 0.31, 14.622], [0.827, 7.795, 15.002]]}, "run_times": ["melt and quench of 2 cells with the learned potential PET-MAD, 64 runs (170 atoms): 2,002 to 7,638 s each on 4 vCPUs (AMD EPYC, Intel Xeon).", "r²SCAN relaxation, 128 runs (170 atoms): 120 to 1,322 s each on 16 vCPUs (AMD EPYC, Intel Xeon).", "HSE06 single point, 4 runs (170 atoms): 693 to 792 s each on 16 vCPUs (AMD EPYC)."]}